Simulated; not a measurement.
{"formula": "C16H12Cl3NO3", "space_group": "P-1", "property": "electric field gradients and quadrupole couplings", "method": {"name": "r²SCAN+rVV10", "program": "dft", "known_error": "In our tests on 74 crystals, 83 quadrupole couplings of various elements lay typically 10% from the measured ones, and within 25% four times in five, though small ones can be far off."}, "notes": ["The gradients are for atoms at rest. Vzz is the tensor's principal value of largest size. A coupling is the size of eQVzz/h, for the isotope's tabulated quadrupole moment Q (Stone, IAEA, INDC(NDS)-0833, 2021). A site's number counts its element's sites in the structure's order.", "Our tests had no ²H, and no ¹⁴N in a molecule. Where water or a CH₃, NH₃ or NH₄ group turns, a measured coupling is an average, and can be far smaller.", "The remaining notes are on the crystal's structure and ground state.", "In a crystal of molecules, the gap in r²SCAN+rVV10 was typically 35 to 45% narrower than by G₀W₀ in our tests."], "caution": "Some of these results are doubtful; see the notes after them.", "values": {"sites": {"C1": {"Vzz_1e21_V_per_m2": 3.32, "asymmetry": 0.72}, "C2": {"Vzz_1e21_V_per_m2": -2.15, "asymmetry": 0.87}, "C3": {"Vzz_1e21_V_per_m2": -1.89, "asymmetry": 0.12}, "C4": {"Vzz_1e21_V_per_m2": 1.16, "asymmetry": 0.77}, "C5": {"Vzz_1e21_V_per_m2": -2.37, "asymmetry": 0.3}, "C6": {"Vzz_1e21_V_per_m2": 3.02, "asymmetry": 0.21}, "C7": {"Vzz_1e21_V_per_m2": -3.91, "asymmetry": 0.65}, "C8": {"Vzz_1e21_V_per_m2": -2.0, "asymmetry": 0.86}, "C9": {"Vzz_1e21_V_per_m2": 3.12, "asymmetry": 0.08}, "C10": {"Vzz_1e21_V_per_m2": 4.74, "asymmetry": 0.21}, "C11": {"Vzz_1e21_V_per_m2": 4.54, "asymmetry": 0.65}, "C12": {"Vzz_1e21_V_per_m2": 1.44, "asymmetry": 0.29}, "C13": {"Vzz_1e21_V_per_m2": 3.19, "asymmetry": 0.07}, "C14": {"Vzz_1e21_V_per_m2": 2.87, "asymmetry": 0.25}, "C15": {"Vzz_1e21_V_per_m2": -3.22, "asymmetry": 0.1}, "C16": {"Vzz_1e21_V_per_m2": 3.05, "asymmetry": 0.07}, "H1": {"Vzz_1e21_V_per_m2": 2.66, "asymmetry": 0.04, "isotope": "2H", "quadrupole_coupling_size_MHz": 0.184, "highest_NQR_line_MHz": 0.14}, "H2": {"Vzz_1e21_V_per_m2": 2.61, "asymmetry": 0.04, "isotope": "2H", "quadrupole_coupling_size_MHz": 0.18, "highest_NQR_line_MHz": 0.137}, "H3": {"Vzz_1e21_V_per_m2": 2.85, "asymmetry": 0.06, "isotope": "2H", "quadrupole_coupling_size_MHz": 0.197, "highest_NQR_line_MHz": 0.15}, "H4": {"Vzz_1e21_V_per_m2": 2.75, "asymmetry": 0.03, "isotope": "2H", "quadrupole_coupling_size_MHz": 0.19, "highest_NQR_line_MHz": 0.144}, "H5": {"Vzz_1e21_V_per_m2": 2.94, "asymmetry": 0.06, "isotope": "2H", "quadrupole_coupling_size_MHz": 0.203, "highest_NQR_line_MHz": 0.155}, "H6": {"Vzz_1e21_V_per_m2": 2.72, "asymmetry": 0.06, "isotope": "2H", "quadrupole_coupling_size_MHz": 0.188, "highest_NQR_line_MHz": 0.144}, "H7": {"Vzz_1e21_V_per_m2": 2.6, "asymmetry": 0.07, "isotope": "2H", "quadrupole_coupling_size_MHz": 0.18, "highest_NQR_line_MHz": 0.138}, "H8": {"Vzz_1e21_V_per_m2": 2.87, "asymmetry": 0.05, "isotope": "2H", "quadrupole_coupling_size_MHz": 0.198, "highest_NQR_line_MHz": 0.151}, "H9": {"Vzz_1e21_V_per_m2": 2.86, "asymmetry": 0.06, "isotope": "2H", "quadrupole_coupling_size_MHz": 0.198, "highest_NQR_line_MHz": 0.151}, "H10": {"Vzz_1e21_V_per_m2": 2.5, "asymmetry": 0.08, "isotope": "2H", "quadrupole_coupling_size_MHz": 0.173, "highest_NQR_line_MHz": 0.133}, "H11": {"Vzz_1e21_V_per_m2": 2.84, "asymmetry": 0.08, "isotope": "2H", "quadrupole_coupling_size_MHz": 0.196, "highest_NQR_line_MHz": 0.151}, "H12": {"Vzz_1e21_V_per_m2": 2.83, "asymmetry": 0.05, "isotope": "2H", "quadrupole_coupling_size_MHz": 0.196, "highest_NQR_line_MHz": 0.149}, "O1": {"Vzz_1e21_V_per_m2": -12.9, "asymmetry": 0.36, "isotope": "17O", "quadrupole_coupling_size_MHz": 7.97, "highest_NQR_line_MHz": 2.33}, "O2": {"Vzz_1e21_V_per_m2": 16.8, "asymmetry": 0.44, "isotope": "17O", "quadrupole_coupling_size_MHz": 10.4, "highest_NQR_line_MHz": 3.02}, "O3": {"Vzz_1e21_V_per_m2": -17.6, "asymmetry": 0.17, "isotope": "17O", "quadrupole_coupling_size_MHz": 10.9, "highest_NQR_line_MHz": 3.24}, "N": {"Vzz_1e21_V_per_m2": -8.19, "asymmetry": 0.14, "isotope": "14N", "quadrupole_coupling_size_MHz": 4.05, "highest_NQR_line_MHz": 3.18}, "Cl1": {"Vzz_1e21_V_per_m2": 38.6, "asymmetry": 0.03, "Vzz_axis": "towards a neighbouring C", "isotope": "35Cl", "quadrupole_coupling_size_MHz": 76.2, "highest_NQR_line_MHz": 38.1}, "Cl2": {"Vzz_1e21_V_per_m2": 39.0, "asymmetry": 0.02, "Vzz_axis": "towards a neighbouring C", "isotope": "35Cl", "quadrupole_coupling_size_MHz": 77.1, "highest_NQR_line_MHz": 38.6}, "Cl3": {"Vzz_1e21_V_per_m2": 39.4, "asymmetry": 0.02, "Vzz_axis": "towards a neighbouring C", "isotope": "35Cl", "quadrupole_coupling_size_MHz": 77.7, "highest_NQR_line_MHz": 38.9}}}, "structure": {"cell": {"a": 9.516, "b": 9.696, "c": 10.035, "alpha": 63.84, "beta": 75.57, "gamma": 82.45}, "sites": [["C", "2i", 0.0465, 0.2944, 0.472], ["C", "2i", 0.0634, 0.8018, 0.6723], ["C", "2i", 0.0995, 0.4464, 0.3633], ["C", "2i", 0.1349, 0.2169, 0.595], ["C", "2i", 0.1454, 0.5737, 0.281], ["C", "2i", 0.1533, 0.8292, 0.0656], ["C", "2i", 0.177, 0.1199, 0.3623], ["C", "2i", 0.2015, 0.7236, 0.196], ["C", "2i", 0.2072, 0.9766, 0.9892], ["C", "2i", 0.2839, 0.1624, 0.5381], ["C", "2i", 0.3081, 0.7179, 0.675], ["C", "2i", 0.2924, 0.1078, 0.4233], ["C", "2i", 0.3093, 0.0202, 0.0404], ["C", "2i", 0.3056, 0.7678, 0.2466], ["C", "2i", 0.3437, 0.5532, 0.7783], ["C", "2i", 0.3593, 0.9149, 0.1686], ["H", "2i", 0.0661, 0.695, 0.4737], ["H", "2i", 0.0776, 0.1148, 0.6848], ["H", "2i", 0.0747, 0.7951, 0.0248], ["H", "2i", 0.1427, 0.2953, 0.6438], ["H", "2i", 0.1698, 0.0582, 0.8887], ["H", "2i", 0.1778, 0.0709, 0.2837], ["H", "2i", 0.2972, 0.7893, 0.7362], ["H", "2i", 0.3509, 0.1356, 0.9796], ["H", "2i", 0.344, 0.6849, 0.3462], ["H", "2i", 0.3954, 0.7582, 0.5734], ["H", "2i", 0.3918, 0.0512, 0.3903], ["H", "2i", 0.4416, 0.9463, 0.2073], ["O", "2i", 0.0595, 0.8648, 0.7537], ["O", "2i", 0.1776, 0.7226, 0.6281], ["O", "2i", 0.3874, 0.1565, 0.5937], ["N", "2i", 0.0496, 0.1953, 0.3933], ["Cl", "2i", 0.2121, 0.4876, 0.954], ["Cl", "2i", 0.3476, 0.4274, 0.6907], ["Cl", "2i", 0.5179, 0.5551, 0.81]], "relaxed_in": "r²SCAN+rVV10", "starting_structure": "a measured one from the Crystallography Open Database"}, "ground_state": {"method": "r²SCAN+rVV10", "program": "dft", "energy_above_hull_meV_per_atom": 353, "magnetic_order": "none"}, "notes_on_the_results": {"notes": ["By Löwdin's projections, Cl1's p orbital along the axis of Vzz holds 1.24 electrons, and the two across it 1.95 each on average; Cl2's p orbital along the axis of Vzz holds 1.23 electrons, and the two across it 1.94 each on average; Cl3's p orbital along the axis of Vzz holds 1.22 electrons, and the two across it 1.94 each on average. These counts move charge from anions to cations, so they compare only between sites with like neighbours, and to about 0.03 electron. In our tests such counts followed large changes of a gradient, but not always those of about 10%.", "Where the asymmetry is near 1, Vzz's sign and axis say little."]}, "run_times": {"this_property": ["r²SCAN+rVV10 single point with electric field gradients (70 atoms, 60 k-points): 39 s on 16 vCPUs (AMD EPYC).", "r²SCAN+rVV10 single point (70 atoms, 60 k-points): 62 s on 16 vCPUs (AMD EPYC).", "Together these used 27 vCPU-minutes."]}}